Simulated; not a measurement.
{"formula": "Os", "space_group": "P6_3/mmc", "property": "the elastic constants, and the bulk, shear and Young's moduli, in a hybrid", "method": {"name": "small strains in a hybrid, starting from the crystal as relaxed in HSEsol", "program": "dft", "run_in": "HSEsol", "as_run": ["The DFT code strained the relaxed crystal in HSEsol. Its stresses are corrected for a coarse k-mesh by runs of r²SCAN. r²SCAN has next to no gap there, so that correction is rough."], "in_general": "The crystal is strained slightly along each independent direction, in the hybrid that relaxed it and its own magnetic order. Each cell's atoms are relaxed on a coarse k-mesh, and r²SCAN's change of stress on a fine one corrects for that, except in a magnetic or correlated insulator, or where a strain nearly closes r²SCAN's gap. The moduli are Hill's means at 0 K. The DFT code relaxes the crystal and each strained cell's atoms, and gives the stresses. Our own scripts combine them and fit the constants."}, "caution": "Some of these results are doubtful; see the notes after them.", "structure": {"cell": {"a": 2.714, "c": 4.264}, "sites": [["Os", "2c", "1/3", "2/3", 0.25]], "relaxed_in": "HSEsol", "starting_structure": "a measured one from the Crystallography Open Database"}, "values": {"bulk_modulus_in_GPa": 478, "shear_modulus_in_GPa": 317, "Young's_modulus_in_GPa": 780}, "notes_on_the_results": {"notes": ["The DFT code strained the relaxed crystal in HSEsol. Its stresses are corrected for a coarse k-mesh by runs of r²SCAN. r²SCAN has next to no gap there, so that correction is rough.", "Elastic constants in GPa (atoms relaxed under strains of about 2%, x along a and y in the plane of a and b): C₁₁ = 873, C₁₂ = 261, C₁₃ = 261, C₃₃ = 999, C₄₄ = 314.", "A polycrystal, by Hill's mean: bulk modulus 478 GPa, shear modulus 317 GPa, Young's modulus 780 GPa, Poisson's ratio 0.23.", "With 2,560 k-points on the coarse mesh in place of 2,025, the bulk and shear moduli are 478 and 320 GPa, and single strains' stiffnesses move by up to 2%.", "Held at the hybrid's lattice and not its own, and with its atoms relaxed, r²SCAN gives a bulk modulus of 495 GPa and a shear modulus of 309 GPa."], "on_the_method": {"caveats": ["With 2,560 k-points on the coarse mesh in place of 2,025, the bulk and shear moduli are 478 and 320 GPa, and single strains' stiffnesses move by up to 2%."]}}, "run_times": {"this_calculation": ["r²SCAN relaxation in a fixed cell for the elastic constants, 5 runs (2 atoms, 17,100 k-points): from 3 s (1 step) to 31 s (3 steps) on 16 vCPUs (AMD EPYC), summing to 72 s.", "HSEsol relaxation in a fixed cell for the elastic constants, 4 runs (2 atoms, 2,025 k-points): from 35 s (1 step) to 3.2 min (2 steps) on 16 vCPUs, summing to 7.5 min.", "r²SCAN single point for the elastic constants, 10 runs (2 atoms): from 2 s (2,025 k-points) to 9 s (2,560 k-points) on 4 vCPUs (Intel Xeon), summing to 57 s.", "r²SCAN single point for the elastic constants, 2 runs (2 atoms, 17,100 k-points): 8 to 15 s each on 16 vCPUs.", "HSEsol single point for the elastic constants, 4 runs (2 atoms, 2,560 k-points): 48 s to 3.7 min each on 16 vCPUs (Intel Xeon), summing to 8.2 min.", "Together these used 4.6 vCPU-hours."]}}